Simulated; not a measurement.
{"material": "amorphous Si₄₁C₃₁H₁₅N₁₃ at 2.603 g/cm³", "family": "covalent amorphous films", "design": {"base": "Si", "second": "H", "second_percent": 15, "third": "C", "third_percent": 31, "fourth": "N", "fourth_percent": 13, "packing": 101}, "nominal_atomic_percent": {"C": 31.0, "H": 15.0, "N": 13.0, "Si": 41.0}, "method": "One cell of this glass, which learned potentials quenched from the melt and DFT then relaxed. One cell's values scatter about the glass's. Springs hindered gas molecules from forming while it was hot, and where there is Si they also hinder any O from bonding to C or H. The density is an input. So fast a quench leaves far more dangling bonds than a real film has, and the composition may really crystallise or unmix. VASP then calculated the cells in r²SCAN+rVV10 at one k-point, without spin. A cell counts as relaxed if no force is over 0.15 eV/Å. A learned potential proposes how the ions follow a strain or a field, and directions in which it slides are pinned. That can leave one cell's modulus a fifth too high. The moduli are Voigt's averages, an upper bound. Neighbours are counted within 0.4 Å of the sum of their covalent radii but not across four-membered rings, and their means are over the atoms other than hydrogen. The mean bond length averages each kind of bond's median, and leaves out bonds to hydrogen. The formation energy is from the elements' crystals and molecules, whose runs had their own cutoff and k-meshes, with no correction. The electrons' responses are plain r²SCAN's. The spectrum is of independent electrons on a finer mesh, with the empty bands raised by HSE06's shift. The index is at 633 nm, from ε∞ in a finite field, with that spectrum's dispersion. A defect's absorption can pull a cell's index below √ε∞.", "check_against_measurements": {"summary": "Against measurements on deposited films, at their measured densities, this method's mean error, and its root-mean-square error in a change, were: Young's modulus 15% high and 31% (9 cases, and 4 with no value); index 31% high and 76% (10 cases, and 7 with no value); dielectric constant κ 4% low and 23% (13 cases, and 1 with no value). Over amorphous materials of all sorts, they were 1% high and 2% for 50 bond lengths, and 1% high and 13% for 53 coordination numbers. The index did no better than predicting no change. No formation energy or thermal conductivity was compared.", "properties": {"Young's modulus": {"bar": "missed, with an error in a change of 31%, against a bar of 22% and 143% for predicting no change", "least_change_taken_as_resolved": "37%"}, "dielectric constant κ": {"bar": "missed, with an error in a change of 23%, against a bar of 15% and 40% for predicting no change", "least_change_taken_as_resolved": "27%"}, "mean bond length": {"bar": "missed, with an error in a change of 2.7% among films, against a bar of 2% and 22% for predicting no change", "least_change_taken_as_resolved": "4%"}, "mean coordination number": {"bar": "missed, with an error in a change of 13% (15% among films), against a bar of 10% and 69% for predicting no change", "least_change_taken_as_resolved": "17%"}}, "failed": {"refractive index": "an error in a change of 76%, against a bar of 3.5% and 18% for predicting no change"}}, "atoms_in_the_cell": {"C": 35, "H": 17, "N": 15, "Si": 47}, "density_g_per_cm3": 2.603, "youngs_modulus_gpa": 233.193, "mean_coordination": 3.814, "mean_bond_length_angstrom": 1.88, "formation_energy_ev_per_atom": -0.152, "pressure_gpa": -5.214, "refractive_index": 2.483, "bulk_modulus_gpa": 124.841, "shear_modulus_gpa": 98.089, "electronic_dielectric_constant": 5.881, "hse06_gap_between_levels_at_gamma_ev": 1.354, "failures": ["It gave no ions' response. The learned potential, which proposes the ions' moves, kept sliding into other minima."], "structure_from_the_learned_potential": {"cubic_cell_side_angstrom": 10.787, "positions_angstrom": {"C": [[8.973, 2.246, 10.66], [7.423, 1.379, 4.543], [5.967, 9.775, 2.617], [7.467, 9.492, 0.381], [9.208, 7.761, 5.842], [1.368, 9.275, 7.16], [1.172, 7.179, 1.966], [6.103, 7.432, 4.513], [0.006, 5.367, 4.137], [0.559, 3.57, 1.554], [3.293, 5.244, 9.003], [4.102, 0.267, 10.712], [3.474, 7.169, 6.808], [0.825, 8.65, 4.228], [6.556, 4.376, 0.183], [6.765, 9.685, 5.868], [9.573, 5.375, 0.792], [4.863, 5.473, 8.825], [10.189, 2.653, 5.128], [8.405, 3.544, 2.65], [1.189, 3.033, 9.739], [2.592, 3.535, 3.86], [4.463, 2.558, 8.718], [3.144, 9.021, 1.977], [3.121, 6.528, 3.906], [1.757, 3.869, 6.64], [3.814, 9.481, 4.947], [5.023, 4.565, 5.859], [4.276, 1.078, 3.098], [6.617, 6.627, 7.213], [9.675, 9.188, 8.548], [3.717, 3.257, 0.843], [0.87, 6.173, 10.054], [1.653, 0.681, 4.913], [0.376, 6.336, 7.074]], "H": [[0.424, 0.849, 0.753], [5.548, 8.257, 9.053], [8.159, 1.005, 7.161], [2.026, 1.668, 2.301], [9.104, 6.036, 8.821], [8.699, 1.21, 10.419], [5.539, 3.141, 3.977], [1.084, 10.687, 9.577], [2.686, 3.309, 6.481], [5.866, 8.874, 1.998], [8.392, 0.485, 2.116], [8.883, 2.774, 9.703], [0.508, 10.054, 1.788], [6.188, 0.497, 8.885], [7.659, 4.203, 3.128], [6.466, 9.138, 0.107], [8.858, 9.586, 7.92]], "N": [[7.375, 6.788, 1.875], [0.254, 1.23, 7.471], [7.634, 7.045, 9.942], [5.035, 1.415, 5.945], [8.495, 4.866, 5.876], [8.52, 8.921, 3.36], [3.027, 8.304, 9.721], [5.233, 5.076, 2.821], [6.37, 1.649, 1.17], [9.656, 10.555, 5.442], [10.043, 3.839, 7.942], [6.748, 3.553, 7.621], [9.648, 8.201, 0.667], [3.738, 6.198, 0.796], [4.162, 10.18, 7.797]], "Si": [[1.281, 8.987, 2.427], [5.139, 2.88, 6.924], [7.561, 2.926, 0.993], [4.094, 7.653, 5.046], [8.289, 8.361, 1.736], [9.158, 3.418, 6.555], [2.249, 3.204, 2.047], [7.091, 0.095, 1.535], [4.811, 4.766, 1.119], [8.668, 8.583, 10.062], [9.784, 9.018, 4.601], [1.191, 6.796, 3.795], [0.054, 2.194, 0.301], [2.721, 6.544, 10.118], [0.413, 10.464, 8.281], [3.046, 8.756, 7.947], [5.85, 3.916, 9.164], [3.416, 9.479, 0.193], [6.306, 6.365, 3.102], [10.599, 8.116, 7.226], [6.902, 4.93, 6.525], [2.178, 5.657, 7.294], [10.705, 6.862, 0.693], [8.709, 2.389, 4.014], [5.655, 1.726, 4.29], [6.203, 6.939, 8.968], [7.293, 7.861, 6.092], [2.729, 1.656, 3.943], [10.427, 5.528, 8.51], [0.08, 1.022, 5.701], [3.038, 7.103, 2.092], [4.92, 10.413, 6.224], [9.988, 4.536, 2.412], [0.688, 2.858, 7.967], [7.801, 5.845, 0.402], [3.071, 3.426, 9.741], [4.223, 10.027, 3.157], [8.007, 0.277, 5.861], [4.004, 4.818, 4.183], [0.401, 4.547, 10.762], [1.938, 9.734, 5.341], [4.604, 1.549, 1.215], [0.948, 3.869, 4.894], [6.867, 9.114, 4.034], [4.843, 6.025, 7.083], [4.709, 0.637, 9.031], [9.829, 6.023, 5.621]]}}, "structure_relaxed_by_dft": {"cubic_cell_side_angstrom": 10.787, "positions_angstrom": {"C": [[8.979, 2.272, 10.646], [7.461, 1.364, 4.57], [5.969, 9.767, 2.607], [7.458, 9.479, 0.384], [9.193, 7.748, 5.859], [1.373, 9.272, 7.157], [1.174, 7.182, 1.947], [6.093, 7.407, 4.516], [10.78, 5.377, 4.112], [0.568, 3.578, 1.548], [3.277, 5.262, 9.015], [4.098, 0.275, 10.724], [3.478, 7.159, 6.802], [0.808, 8.645, 4.226], [6.553, 4.375, 0.18], [6.737, 9.671, 5.844], [9.581, 5.367, 0.771], [4.837, 5.492, 8.852], [10.29, 2.666, 4.999], [8.405, 3.526, 2.646], [1.183, 3.032, 9.757], [2.613, 3.54, 3.844], [4.418, 2.565, 8.719], [3.132, 9.038, 1.983], [3.116, 6.525, 3.895], [1.768, 3.886, 6.611], [3.82, 9.474, 4.94], [5.008, 4.554, 5.849], [4.293, 1.094, 3.106], [6.612, 6.61, 7.234], [9.696, 9.198, 8.561], [3.724, 3.266, 0.831], [0.855, 6.203, 10.038], [1.654, 0.649, 4.87], [0.402, 6.348, 7.038]], "H": [[0.411, 0.85, 0.8], [5.6, 8.319, 9.042], [8.007, 0.713, 7.364], [2.091, 1.652, 2.248], [9.104, 6.136, 8.757], [8.698, 1.243, 10.36], [5.616, 3.149, 3.94], [1.108, 10.729, 9.574], [2.688, 3.31, 6.453], [5.875, 8.855, 2.001], [8.403, 0.474, 2.102], [8.91, 2.835, 9.702], [0.492, 10.056, 1.765], [6.182, 0.513, 8.901], [7.651, 4.177, 3.128], [6.46, 9.124, 0.107], [8.887, 9.611, 7.93]], "N": [[7.406, 6.763, 1.89], [0.331, 1.255, 7.441], [7.627, 7.05, 9.955], [5.028, 1.426, 5.94], [8.504, 4.826, 5.897], [8.513, 8.905, 3.377], [3.011, 8.32, 9.721], [5.232, 5.076, 2.812], [6.373, 1.646, 1.171], [9.66, 10.555, 5.493], [10.061, 3.875, 7.989], [6.644, 3.579, 7.662], [9.646, 8.207, 0.68], [3.733, 6.207, 0.794], [4.155, 10.186, 7.788]], "Si": [[1.269, 8.996, 2.427], [5.118, 2.896, 6.931], [7.569, 2.924, 0.997], [4.099, 7.644, 5.043], [8.286, 8.349, 1.75], [9.069, 3.217, 6.628], [2.265, 3.197, 2.038], [7.09, 0.092, 1.529], [4.814, 4.776, 1.112], [8.673, 8.594, 10.066], [9.776, 9.025, 4.628], [1.17, 6.799, 3.787], [0.061, 2.192, 0.3], [2.701, 6.566, 10.12], [0.442, 10.495, 8.265], [3.041, 8.762, 7.939], [5.814, 3.919, 9.178], [3.388, 9.496, 0.194], [6.339, 6.328, 3.123], [10.592, 8.108, 7.222], [6.931, 4.903, 6.544], [2.176, 5.659, 7.268], [10.703, 6.872, 0.679], [8.745, 2.41, 4.045], [5.7, 1.733, 4.297], [6.194, 6.961, 8.985], [7.278, 7.844, 6.095], [2.741, 1.66, 3.941], [10.402, 5.538, 8.46], [0.087, 1.052, 5.663], [3.034, 7.114, 2.089], [4.925, 10.413, 6.214], [9.987, 4.527, 2.415], [0.69, 2.898, 7.963], [7.808, 5.835, 0.395], [3.051, 3.433, 9.757], [4.224, 10.044, 3.153], [7.997, 0.288, 5.947], [4.004, 4.813, 4.172], [0.4, 4.562, 10.76], [1.942, 9.723, 5.334], [4.603, 1.561, 1.226], [0.944, 3.862, 4.852], [6.852, 9.103, 4.038], [4.852, 6.001, 7.09], [4.7, 0.648, 9.031], [9.803, 5.985, 5.625]]}}, "run_times": ["melt and quenches on learned NEPs in LAMMPS, and an anneal on PET-MAD-S 1.6, 6 runs (109 to 114 atoms): 4,780 to 7,655 s each on 4 vCPUs (AMD EPYC).", "r²SCAN+rVV10 relaxation in VASP, 6 runs (109 to 114 atoms): 275 to 809 s each on 16 vCPUs (AMD EPYC, Intel Xeon).", "r²SCAN response to a field in VASP, 4 runs (109 to 114 atoms): 779 to 1,224 s each on 16 vCPUs (AMD EPYC, Intel Xeon).", "r²SCAN+rVV10 force constants in VASP, 3 runs (109 to 113 atoms): 665 to 748 s each on 16 vCPUs (AMD EPYC).", "r²SCAN+rVV10 elastic constants in VASP, 6 runs (109 to 114 atoms): 493 to 805 s each on 16 vCPUs (AMD EPYC, Intel Xeon).", "HSE06 levels in VASP, 4 runs (109 to 114 atoms): 111 to 157 s each on 16 vCPUs (AMD EPYC, Intel Xeon).", "r²SCAN optical spectrum in VASP, 4 runs (109 to 114 atoms): 345 to 436 s each on 16 vCPUs (AMD EPYC).", "r²SCAN+rVV10 force constants in VASP, with no result: 414 s on 16 vCPUs (AMD EPYC)."]}